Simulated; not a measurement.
{"material": "amorphous Si₄₉H₂₉N₂₂ at 2.211 g/cm³", "family": "covalent amorphous films", "design": {"base": "Si", "second": "N", "second_percent": 22, "third": "H", "third_percent": 29, "fourth": null, "fourth_percent": 0, "packing": 92}, "nominal_atomic_percent": {"H": 29.0, "N": 22.0, "Si": 49.0}, "method": "One cell of this glass, which learned potentials quenched from the melt and DFT then relaxed. One cell's values scatter about the glass's. Springs hindered gas molecules from forming while it was hot, and where there is Si they also hinder any O from bonding to C or H. The density is an input. So fast a quench leaves far more dangling bonds than a real film has, and the composition may really crystallise or unmix. VASP then calculated the cells in r²SCAN+rVV10 at one k-point, without spin. A cell counts as relaxed if no force is over 0.15 eV/Å. A learned potential proposes how the ions follow a strain or a field, and directions in which it slides are pinned. That can leave one cell's modulus a fifth too high. The moduli are Voigt's averages, an upper bound. Neighbours are counted within 0.4 Å of the sum of their covalent radii but not across four-membered rings, and their means are over the atoms other than hydrogen. The mean bond length averages each kind of bond's median, and leaves out bonds to hydrogen. The formation energy is from the elements' crystals and molecules, whose runs had their own cutoff and k-meshes, with no correction. The electrons' responses are plain r²SCAN's. The spectrum is of independent electrons on a finer mesh, with the empty bands raised by HSE06's shift. The index is at 633 nm, from ε∞ in a finite field, with that spectrum's dispersion. A defect's absorption can pull a cell's index below √ε∞.", "check_against_measurements": {"summary": "Against measurements on deposited films, at their measured densities, this method's mean error, and its root-mean-square error in a change, were: Young's modulus 15% high and 31% (9 cases, and 4 with no value); index 31% high and 76% (10 cases, and 7 with no value); dielectric constant κ 4% low and 23% (13 cases, and 1 with no value). Over amorphous materials of all sorts, they were 1% high and 2% for 50 bond lengths, and 1% high and 13% for 53 coordination numbers. The index did no better than predicting no change. No formation energy or thermal conductivity was compared.", "properties": {"Young's modulus": {"bar": "missed, with an error in a change of 31%, against a bar of 22% and 143% for predicting no change", "least_change_taken_as_resolved": "37%"}, "dielectric constant κ": {"bar": "missed, with an error in a change of 23%, against a bar of 15% and 40% for predicting no change", "least_change_taken_as_resolved": "27%"}, "mean bond length": {"bar": "missed, with an error in a change of 2.7% among films, against a bar of 2% and 22% for predicting no change", "least_change_taken_as_resolved": "4%"}, "mean coordination number": {"bar": "missed, with an error in a change of 13% (15% among films), against a bar of 10% and 69% for predicting no change", "least_change_taken_as_resolved": "17%"}}, "failed": {"refractive index": "an error in a change of 76%, against a bar of 3.5% and 18% for predicting no change"}}, "atoms_in_the_cell": {"H": 36, "N": 28, "Si": 61}, "density_g_per_cm3": 2.211, "youngs_modulus_gpa": 90.608, "mean_coordination": 3.64, "mean_bond_length_angstrom": 1.993, "formation_energy_ev_per_atom": -0.296, "pressure_gpa": 1.682, "bulk_modulus_gpa": 65.476, "shear_modulus_gpa": 35.69, "hse06_gap_between_levels_at_gamma_ev": 0.824, "failures": ["It gave no response to a field. The electrons didn't reach self-consistency."], "structure_from_the_learned_potential": {"cubic_cell_side_angstrom": 11.717, "positions_angstrom": {"H": [[8.373, 3.032, 11.2], [0.539, 10.191, 8.954], [5.445, 11.101, 0.882], [11.664, 6.517, 11.445], [10.363, 6.477, 2.228], [10.812, 8.371, 10.027], [2.834, 8.643, 8.157], [10.692, 9.044, 5.057], [4.705, 8.82, 9.821], [10.609, 3.987, 3.169], [8.413, 2.221, 7.229], [9.168, 3.635, 1.724], [11.709, 10.13, 6.867], [5.631, 1.505, 11.459], [10.128, 10.671, 8.333], [4.628, 0.979, 4.156], [6.248, 6.474, 7.227], [6.357, 11.134, 5.677], [1.427, 8.582, 10.231], [6.241, 2.757, 9.791], [8.204, 9.369, 3.346], [4.289, 6.027, 5.502], [5.563, 1.325, 2.204], [11.322, 5.282, 7.018], [5.138, 6.0, 2.379], [7.036, 2.563, 0.703], [10.262, 0.054, 10.918], [9.73, 3.585, 8.341], [4.802, 7.187, 4.393], [2.98, 2.824, 2.909], [0.638, 7.419, 7.068], [6.65, 9.291, 0.345], [4.386, 6.966, 7.735], [10.52, 8.662, 3.001], [9.879, 1.589, 0.96], [10.648, 7.024, 6.047]], "N": [[10.821, 3.929, 11.251], [8.921, 8.317, 1.046], [3.336, 4.657, 7.39], [6.975, 2.362, 5.126], [6.449, 3.855, 7.405], [8.08, 1.419, 2.796], [7.801, 6.136, 2.551], [6.345, 3.774, 2.754], [9.098, 5.685, 0.071], [7.572, 7.615, 10.205], [10.336, 5.962, 9.263], [7.806, 4.851, 9.547], [9.939, 10.996, 2.039], [8.359, 0.574, 9.166], [8.653, 5.595, 7.012], [7.237, 10.027, 7.891], [2.71, 6.524, 9.596], [5.075, 5.081, 9.552], [6.103, 1.085, 7.659], [4.453, 3.502, 4.956], [5.912, 11.157, 10.015], [7.892, 0.132, 0.25], [8.336, 7.355, 5.038], [8.657, 9.793, 10.296], [9.313, 8.164, 7.87], [6.421, 5.462, 0.224], [6.746, 5.182, 4.989], [0.49, 7.679, 8.033]], "Si": [[9.286, 3.831, 0.285], [11.562, 4.306, 5.939], [6.971, 5.329, 6.675], [3.886, 5.832, 8.526], [4.421, 10.28, 9.674], [9.395, 0.131, 5.765], [1.525, 2.861, 3.247], [9.793, 4.008, 4.417], [0.855, 2.495, 7.007], [6.066, 3.704, 4.458], [4.947, 8.661, 4.331], [9.079, 6.669, 1.55], [11.618, 1.458, 8.85], [3.333, 10.91, 7.615], [1.48, 9.896, 0.886], [2.969, 6.429, 11.333], [3.928, 1.823, 5.164], [1.415, 11.389, 8.96], [10.696, 7.601, 8.791], [9.735, 0.372, 8.066], [3.064, 9.585, 5.578], [7.884, 8.794, 11.447], [8.866, 11.455, 10.578], [7.61, 6.004, 10.769], [2.061, 4.644, 0.797], [2.964, 0.993, 0.886], [1.393, 10.977, 4.275], [8.527, 1.924, 4.414], [8.132, 8.891, 8.913], [3.521, 4.799, 5.66], [8.932, 0.607, 1.553], [6.851, 11.598, 8.656], [6.999, 2.316, 6.851], [6.38, 5.337, 1.963], [7.316, 8.707, 4.686], [8.165, 5.797, 4.214], [2.867, 3.109, 8.067], [3.795, 3.143, 0.406], [1.51, 4.909, 4.43], [7.553, 10.406, 6.179], [4.843, 5.106, 11.27], [6.173, 0.14, 11.574], [1.628, 1.418, 5.076], [3.013, 10.915, 2.42], [11.218, 10.36, 5.492], [1.386, 6.092, 2.431], [2.336, 3.365, 10.347], [0.256, 2.636, 10.926], [10.695, 5.588, 10.87], [2.52, 7.874, 1.418], [1.879, 7.916, 9.006], [6.706, 2.246, 2.08], [4.346, 1.256, 7.365], [9.255, 7.126, 6.478], [0.761, 1.63, 1.326], [2.62, 11.115, 10.945], [9.18, 4.934, 8.5], [4.401, 9.098, 2.127], [0.023, 11.224, 2.136], [9.446, 9.381, 2.306], [6.352, 4.039, 9.097]]}}, "structure_relaxed_by_dft": {"cubic_cell_side_angstrom": 11.717, "positions_angstrom": {"H": [[8.56, 2.981, 11.184], [0.509, 10.128, 9.084], [5.438, 11.074, 0.844], [11.689, 6.619, 11.392], [10.465, 6.471, 2.207], [10.74, 8.398, 10.015], [2.822, 8.685, 8.41], [10.759, 8.995, 5.188], [4.419, 9.049, 10.171], [10.652, 3.969, 3.22], [8.417, 2.213, 7.192], [9.426, 3.621, 1.697], [0.007, 10.28, 6.913], [5.604, 1.539, 11.489], [10.081, 10.632, 8.273], [4.587, 1.025, 3.969], [6.165, 6.462, 7.211], [6.298, 11.098, 5.618], [1.294, 8.448, 10.331], [6.202, 2.723, 9.802], [8.029, 9.449, 3.241], [4.324, 6.001, 5.61], [5.646, 1.321, 2.071], [11.351, 5.29, 7.106], [5.229, 6.083, 2.411], [7.103, 2.672, 0.646], [10.268, 0.033, 10.879], [9.767, 3.575, 8.314], [4.678, 7.065, 4.289], [2.931, 2.826, 2.897], [0.657, 7.703, 7.034], [6.64, 9.254, 0.363], [4.291, 6.929, 7.767], [10.314, 8.631, 3.157], [9.941, 1.531, 0.928], [10.648, 6.965, 6.058]], "N": [[10.994, 3.968, 11.157], [8.936, 8.287, 1.036], [3.364, 4.556, 7.436], [6.988, 2.364, 5.096], [6.44, 3.841, 7.408], [8.126, 1.473, 2.755], [7.908, 6.057, 2.538], [6.343, 3.781, 2.736], [9.174, 5.651, 0.041], [7.599, 7.589, 10.186], [10.325, 5.984, 9.226], [7.809, 4.812, 9.541], [9.91, 10.959, 2.03], [8.351, 0.568, 9.13], [8.612, 5.605, 7.019], [7.214, 10.023, 7.869], [2.623, 6.406, 9.626], [5.074, 5.081, 9.579], [6.105, 1.045, 7.588], [4.456, 3.49, 4.955], [5.918, 11.208, 9.996], [7.881, 0.171, 0.227], [8.334, 7.337, 5.014], [8.603, 9.8, 10.287], [9.29, 8.174, 7.836], [6.458, 5.483, 0.226], [6.767, 5.162, 4.973], [0.486, 7.71, 8.033]], "Si": [[9.472, 3.814, 0.247], [11.608, 4.339, 6.011], [6.931, 5.328, 6.67], [3.839, 5.767, 8.563], [4.338, 10.48, 9.732], [9.359, 0.058, 5.718], [1.466, 2.926, 3.241], [9.848, 3.995, 4.482], [0.899, 2.467, 6.975], [6.062, 3.695, 4.437], [4.806, 8.536, 4.365], [9.165, 6.642, 1.532], [11.586, 1.435, 8.767], [3.298, 10.833, 7.603], [1.452, 10.12, 0.638], [2.9, 6.417, 11.381], [3.935, 1.794, 5.063], [1.344, 11.344, 8.902], [10.677, 7.633, 8.762], [9.711, 0.341, 8.017], [2.954, 9.398, 5.7], [7.878, 8.771, 11.443], [8.854, 11.465, 10.559], [7.649, 5.973, 10.76], [2.027, 4.833, 1.092], [2.995, 1.116, 1.156], [1.524, 10.916, 4.371], [8.542, 1.922, 4.397], [8.111, 8.89, 8.897], [3.534, 4.77, 5.706], [8.951, 0.598, 1.529], [6.843, 11.595, 8.628], [6.993, 2.307, 6.825], [6.431, 5.356, 1.967], [7.179, 8.6, 4.719], [8.211, 5.751, 4.217], [2.964, 2.943, 8.015], [3.675, 3.309, 0.488], [1.532, 4.948, 4.486], [7.487, 10.362, 6.14], [4.843, 5.167, 11.301], [6.156, 0.17, 11.566], [1.63, 1.417, 5.022], [2.904, 10.883, 2.394], [11.263, 10.361, 5.497], [1.529, 6.366, 2.617], [2.614, 2.554, 10.28], [0.332, 2.56, 10.865], [10.775, 5.629, 10.813], [2.536, 8.083, 1.288], [1.828, 7.851, 9.091], [6.755, 2.293, 2.013], [4.358, 1.146, 7.22], [9.248, 7.117, 6.462], [0.71, 1.62, 1.365], [2.648, 11.705, 10.8], [9.182, 4.916, 8.483], [4.395, 9.168, 2.158], [0.025, 11.158, 2.095], [9.342, 9.375, 2.339], [6.333, 4.014, 9.11]]}}, "run_times": ["melt and quenches on learned NEPs in LAMMPS, and an anneal on PET-MAD-S 1.6, 6 runs (125 to 126 atoms): 3,873 to 4,157 s each on 4 vCPUs (Intel Xeon).", "r²SCAN+rVV10 relaxation in VASP, 6 runs (125 to 126 atoms): 758 to 1,359 s each on 16 vCPUs (AMD EPYC, Intel Xeon).", "r²SCAN response to a field in VASP, 3 runs (125 to 126 atoms): 730 to 3,252 s each on 16 vCPUs (AMD EPYC, Intel Xeon).", "r²SCAN+rVV10 force constants in VASP, 3 runs (125 to 126 atoms): 452 to 647 s each on 16 vCPUs (Intel Xeon).", "r²SCAN+rVV10 elastic constants in VASP, 6 runs (125 to 126 atoms): 1,234 to 1,923 s each on 16 vCPUs (AMD EPYC, Intel Xeon).", "HSE06 levels in VASP, 4 runs (125 to 126 atoms): 76 to 172 s each on 16 vCPUs (AMD EPYC).", "r²SCAN optical spectrum in VASP, 4 runs (125 to 126 atoms): 490 to 770 s each on 16 vCPUs (AMD EPYC).", "r²SCAN response to a field in VASP, with no result: 8,712 s on 16 vCPUs (AMD EPYC)."]}